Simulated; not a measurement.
{"series": "On fluorinated β-Ga₂O₃(010), with 11.6 F per nm², a reagent hands one Br to one Ga atom, and leaves with one of the surface's halogen atoms", "what_changes": "the reagent", "about": "These values are gathered from the members' own records, and the series may have further members that aren't given here. A pair of members is compared in the methods that have both. The methods disagree on it if two put it in opposite orders, each by more than any stated margin, and it's otherwise too close to tell if one is within that margin. Signs are counted likewise. A percentage is null where the mean size is within the margin. Agreement between methods doesn't show that they're right.", "quantities": [{"quantity": "the barrier from the lowest earlier minimum on the surface to the saddle, in eV", "methods_and_checks": ["A model of a step in thermal atomic layer etching. Materials and reagents are varied systematically, so this pair needn't be a known or workable etch. A star marks what is bound to the surface. Each gas is the one written molecule, though some would condense or form dimers, as those of Al and Ga do strongly. Plane-wave PAW DFT on slabs in the DFT code, with no zero-point terms. A learned potential proposed the structures, r²SCAN+rVV10 converged them, and any other method is a single point on those. This sort missed our check against the temperatures at which chlorosilanes begin to exchange Cl for F on fluoride powders, which tests only an order. Over 14 cases, the path's highest point over the free reagent in r²SCAN+rVV10 put 16 of 22 like pairs (73%) in the measured order, where the mark was 75% and chance gives 50%. No other reagent or sort of surface was tested. Si(CH₃)₄, which doesn't react, lay above SiCl₄ on 5 of the 5 fluorides that have both values, where the mark was 5 of 6. No single step's measured barrier was found. RPBE has no dispersion term, so can put a state that dispersion binds, as it does a large adsorbed molecule, far too high. The methods' agreement is therefore also counted without it. A search with twice the effort and another seed led DFT to a highest saddle or a product over 0.1 eV lower in 8 of 28 repeated cases (by up to 1.19 eV), and to another sort of outcome in 3. On bare oxides alone, it found a lower one in 4 of 7. "], "members": [{"member": "BBr₃", "note": "F* + BBr₃ → Br* + BFBr₂. B goes to a terminal F that isn't bonded to that Ga atom. Once the gas had left, the ligand moved to another atom. It's on the prepared surface, which can rebuild to a lower form. No saddle was found on its path, and the barrier is unknown."}, {"member": "HBr", "note": "F* + HBr → Br* + HF. H goes to a bridging F of the same Ga atom. It's on the prepared surface, which can rebuild to a lower form. Its own record lists a doubt. It counts from the gas bound at another site.", "r²SCAN+rVV10": 0.12, "HSE06-D3(BJ)": 0.09, "rev-vdW-DF2": 0.12, "RPBE": 0.14, "ωB97M-V": 0.16}, {"member": "SiBr(CH₃)₃", "note": "F* + SiBr(CH₃)₃ → Br* + SiF(CH₃)₃. Si goes to a terminal F that isn't bonded to that Ga atom. Once the gas had left, the ligand moved to another atom. It's on the prepared surface, which can rebuild to a lower form. Its own record lists a doubt.", "r²SCAN+rVV10": 0.52, "HSE06-D3(BJ)": 0.51, "rev-vdW-DF2": 0.47, "RPBE": 0.45, "ωB97M-V": 0.5}, {"member": "SiBr₄", "note": "F* + SiBr₄ → Br* + SiFBr₃. Si goes to a bridging F of the same Ga atom. It's on the prepared surface, which can rebuild to a lower form. Only a part of the step has a saddle."}, {"member": "TiBr₄", "note": "F* + TiBr₄ → Br* + TiFBr₃. Ti goes to a bridging F of the same Ga atom. The Ti–F bond is already made at the path's start, and its forming may have a barrier. In r²SCAN+rVV10 this path's own products lie 0.3 eV above the saddle. No path was converged up to one of its minima, so a higher saddle may lie there. It's on the prepared surface, which can rebuild to a lower form. Its own record lists a doubt. Its saddle is very loose, or another motion's.", "r²SCAN+rVV10": 0.49, "HSE06-D3(BJ)": 0.39, "rev-vdW-DF2": 0.45, "RPBE": 0.15, "ωB97M-V": 0.51}], "agreement": {"margin": 0.03, "all methods but RPBE": {"on_each_member's_sign": {"agree": 3, "disagree": 0}, "on_each_pair's_order": {"agree": 2, "disagree": 0, "too_close_to_tell": 1}}, "all methods": {"on_each_member's_sign": {"agree": 3, "disagree": 0}, "on_each_pair's_order": {"agree": 1, "disagree": 0, "too_close_to_tell": 2}}, "HSE06-D3(BJ) against r²SCAN+rVV10": {"on_each_member's_sign": {"agree": 3, "disagree": 0}, "on_each_pair's_order": {"agree": 2, "disagree": 0, "too_close_to_tell": 1}, "mean_difference": -0.0467, "mean_absolute_difference_as_percent_of_the_mean_size": 12.4, "mean_absolute_difference_in_changes_between_members_as_percent_of_their_mean_size": 22.5}, "rev-vdW-DF2 against r²SCAN+rVV10": {"on_each_member's_sign": {"agree": 3, "disagree": 0}, "on_each_pair's_order": {"agree": 2, "disagree": 0, "too_close_to_tell": 1}, "mean_difference": -0.03, "mean_absolute_difference_as_percent_of_the_mean_size": 8.0, "mean_absolute_difference_in_changes_between_members_as_percent_of_their_mean_size": 12.5}, "ωB97M-V against r²SCAN+rVV10": {"on_each_member's_sign": {"agree": 3, "disagree": 0}, "on_each_pair's_order": {"agree": 2, "disagree": 0, "too_close_to_tell": 1}, "mean_difference": 0.0133, "mean_absolute_difference_as_percent_of_the_mean_size": 7.1, "mean_absolute_difference_in_changes_between_members_as_percent_of_their_mean_size": 15.0}, "RPBE against r²SCAN+rVV10": {"on_each_member's_sign": {"agree": 3, "disagree": 0}, "on_each_pair's_order": {"agree": 1, "disagree": 0, "too_close_to_tell": 2}, "mean_difference": -0.13, "mean_absolute_difference_as_percent_of_the_mean_size": 38.1, "mean_absolute_difference_in_changes_between_members_as_percent_of_their_mean_size": 90.0}}}, {"quantity": "the largest rise on the whole way from the reactants to the products, any desorption included, in eV", "methods_and_checks": ["A model of a step in thermal atomic layer etching. Materials and reagents are varied systematically, so this pair needn't be a known or workable etch. A star marks what is bound to the surface. Each gas is the one written molecule, though some would condense or form dimers, as those of Al and Ga do strongly. Plane-wave PAW DFT on slabs in the DFT code, with no zero-point terms. A learned potential proposed the structures, r²SCAN+rVV10 converged them, and any other method is a single point on those. This sort missed our check against the temperatures at which chlorosilanes begin to exchange Cl for F on fluoride powders, which tests only an order. Over 14 cases, the path's highest point over the free reagent in r²SCAN+rVV10 put 16 of 22 like pairs (73%) in the measured order, where the mark was 75% and chance gives 50%. No other reagent or sort of surface was tested. Si(CH₃)₄, which doesn't react, lay above SiCl₄ on 5 of the 5 fluorides that have both values, where the mark was 5 of 6. No single step's measured barrier was found. RPBE has no dispersion term, so can put a state that dispersion binds, as it does a large adsorbed molecule, far too high. The methods' agreement is therefore also counted without it. A search with twice the effort and another seed led DFT to a highest saddle or a product over 0.1 eV lower in 8 of 28 repeated cases (by up to 1.19 eV), and to another sort of outcome in 3. On bare oxides alone, it found a lower one in 4 of 7. "], "members": [{"member": "BBr₃", "note": "F* + BBr₃ → Br* + BFBr₂. B goes to a terminal F that isn't bonded to that Ga atom. Once the gas had left, the ligand moved to another atom. It's on the prepared surface, which can rebuild to a lower form. No saddle was found on its path, and the barrier is unknown."}, {"member": "HBr", "note": "F* + HBr → Br* + HF. H goes to a bridging F of the same Ga atom. It's on the prepared surface, which can rebuild to a lower form. Its own record lists a doubt.", "r²SCAN+rVV10": 1.07, "HSE06-D3(BJ)": 0.89, "rev-vdW-DF2": 0.84, "RPBE": 0.42, "ωB97M-V": 0.94}, {"member": "SiBr(CH₃)₃", "note": "F* + SiBr(CH₃)₃ → Br* + SiF(CH₃)₃. Si goes to a terminal F that isn't bonded to that Ga atom. Once the gas had left, the ligand moved to another atom. It's on the prepared surface, which can rebuild to a lower form. In r²SCAN+rVV10 it is the leaving molecule's desorption (with any later settling of the surface), after the exchange, from the most strongly bound state that a separate search found, into which no path was calculated. Along the path alone it's 0.58 eV. Its own record lists a doubt.", "r²SCAN+rVV10": 1.18, "HSE06-D3(BJ)": 1.08, "rev-vdW-DF2": 0.89, "RPBE": 0.65, "ωB97M-V": 1.17}, {"member": "SiBr₄", "note": "F* + SiBr₄ → Br* + SiFBr₃. Si goes to a bridging F of the same Ga atom. Only a part of the step has a saddle, so this path may rise further. It's on the prepared surface, which can rebuild to a lower form. In r²SCAN+rVV10 it is the leaving molecule's desorption (with any later settling of the surface), after the exchange, from the most strongly bound state that a separate search found, into which no path was calculated. Along the path alone it's 0.70 eV. Its own record lists a doubt.", "r²SCAN+rVV10": 0.82, "HSE06-D3(BJ)": 0.8, "rev-vdW-DF2": 0.66, "RPBE": 1.32, "ωB97M-V": 0.81}, {"member": "TiBr₄", "note": "F* + TiBr₄ → Br* + TiFBr₃. Ti goes to a bridging F of the same Ga atom. The Ti–F bond is already made at the path's start, and its forming may have a barrier. In r²SCAN+rVV10 this path's own products lie 0.3 eV above the saddle. No path was converged up to one of its minima, so a higher saddle may lie there. It's on the prepared surface, which can rebuild to a lower form. In r²SCAN+rVV10 it is the leaving molecule's desorption (with any later settling of the surface), after the exchange, from the most strongly bound state that a separate search found, into which no path was calculated. Along the path alone it's 1.27 eV. Its own record lists a doubt.", "r²SCAN+rVV10": 1.68, "HSE06-D3(BJ)": 1.65, "rev-vdW-DF2": 1.23, "RPBE": 0.22, "ωB97M-V": 1.61}], "agreement": {"margin": 0.03, "all methods but RPBE": {"on_each_member's_sign": {"agree": 4, "disagree": 0}, "on_each_pair's_order": {"agree": 6, "disagree": 0}}, "all methods": {"on_each_member's_sign": {"agree": 4, "disagree": 0}, "on_each_pair's_order": {"agree": 1, "disagree": 5}}, "HSE06-D3(BJ) against r²SCAN+rVV10": {"on_each_member's_sign": {"agree": 4, "disagree": 0}, "on_each_pair's_order": {"agree": 6, "disagree": 0}, "mean_difference": -0.0825, "mean_absolute_difference_as_percent_of_the_mean_size": 6.9, "mean_absolute_difference_in_changes_between_members_as_percent_of_their_mean_size": 20.4}, "rev-vdW-DF2 against r²SCAN+rVV10": {"on_each_member's_sign": {"agree": 4, "disagree": 0}, "on_each_pair's_order": {"agree": 6, "disagree": 0}, "mean_difference": -0.282, "mean_absolute_difference_as_percent_of_the_mean_size": 23.8, "mean_absolute_difference_in_changes_between_members_as_percent_of_their_mean_size": 34.6}, "ωB97M-V against r²SCAN+rVV10": {"on_each_member's_sign": {"agree": 4, "disagree": 0}, "on_each_pair's_order": {"agree": 6, "disagree": 0}, "mean_difference": -0.055, "mean_absolute_difference_as_percent_of_the_mean_size": 4.6, "mean_absolute_difference_in_changes_between_members_as_percent_of_their_mean_size": 15.6}, "RPBE against r²SCAN+rVV10": {"on_each_member's_sign": {"agree": 4, "disagree": 0}, "on_each_pair's_order": {"agree": 1, "disagree": 5}, "mean_difference": -0.535, "mean_absolute_difference_as_percent_of_the_mean_size": 66.1, "mean_absolute_difference_in_changes_between_members_as_percent_of_their_mean_size": 223.0}}}, {"quantity": "the saddle's energy from the gas, in eV", "methods_and_checks": ["A model of a step in thermal atomic layer etching. Materials and reagents are varied systematically, so this pair needn't be a known or workable etch. A star marks what is bound to the surface. Each gas is the one written molecule, though some would condense or form dimers, as those of Al and Ga do strongly. Plane-wave PAW DFT on slabs in the DFT code, with no zero-point terms. A learned potential proposed the structures, r²SCAN+rVV10 converged them, and any other method is a single point on those. This sort missed our check against the temperatures at which chlorosilanes begin to exchange Cl for F on fluoride powders, which tests only an order. Over 14 cases, the path's highest point over the free reagent in r²SCAN+rVV10 put 16 of 22 like pairs (73%) in the measured order, where the mark was 75% and chance gives 50%. No other reagent or sort of surface was tested. Si(CH₃)₄, which doesn't react, lay above SiCl₄ on 5 of the 5 fluorides that have both values, where the mark was 5 of 6. No single step's measured barrier was found. RPBE has no dispersion term, so can put a state that dispersion binds, as it does a large adsorbed molecule, far too high. The methods' agreement is therefore also counted without it. A search with twice the effort and another seed led DFT to a highest saddle or a product over 0.1 eV lower in 8 of 28 repeated cases (by up to 1.19 eV), and to another sort of outcome in 3. On bare oxides alone, it found a lower one in 4 of 7. "], "members": [{"member": "BBr₃", "note": "F* + BBr₃ → Br* + BFBr₂. B goes to a terminal F that isn't bonded to that Ga atom. Once the gas had left, the ligand moved to another atom. It's on the prepared surface, which can rebuild to a lower form. No saddle was found on its path, and the barrier is unknown."}, {"member": "HBr", "note": "F* + HBr → Br* + HF. H goes to a bridging F of the same Ga atom. It's on the prepared surface, which can rebuild to a lower form. Its own record lists a doubt.", "r²SCAN+rVV10": -0.62, "HSE06-D3(BJ)": -0.62, "rev-vdW-DF2": -0.48, "RPBE": 0.0, "ωB97M-V": -0.5}, {"member": "SiBr(CH₃)₃", "note": "F* + SiBr(CH₃)₃ → Br* + SiF(CH₃)₃. Si goes to a terminal F that isn't bonded to that Ga atom. Once the gas had left, the ligand moved to another atom. It's on the prepared surface, which can rebuild to a lower form. Its own record lists a doubt.", "r²SCAN+rVV10": -0.56, "HSE06-D3(BJ)": -0.54, "rev-vdW-DF2": -0.4, "RPBE": 0.65, "ωB97M-V": -0.55}, {"member": "SiBr₄", "note": "F* + SiBr₄ → Br* + SiFBr₃. Si goes to a bridging F of the same Ga atom. It's on the prepared surface, which can rebuild to a lower form. Only a part of the step has a saddle."}, {"member": "TiBr₄", "note": "F* + TiBr₄ → Br* + TiFBr₃. Ti goes to a bridging F of the same Ga atom. The Ti–F bond is already made at the path's start, and its forming may have a barrier. In r²SCAN+rVV10 this path's own products lie 0.3 eV above the saddle. No path was converged up to one of its minima, so a higher saddle may lie there. It's on the prepared surface, which can rebuild to a lower form. Its own record lists a doubt. Its saddle is very loose, or another motion's.", "r²SCAN+rVV10": -1.07, "HSE06-D3(BJ)": -1.23, "rev-vdW-DF2": -0.77, "RPBE": 0.22, "ωB97M-V": -1.01}], "agreement": {"margin": 0.03, "all methods but RPBE": {"on_each_member's_sign": {"agree": 3, "disagree": 0}, "on_each_pair's_order": {"agree": 2, "disagree": 1}}, "all methods": {"on_each_member's_sign": {"agree": 0, "disagree": 2, "too_close_to_tell": 1}, "on_each_pair's_order": {"agree": 1, "disagree": 2}}, "HSE06-D3(BJ) against r²SCAN+rVV10": {"on_each_member's_sign": {"agree": 3, "disagree": 0}, "on_each_pair's_order": {"agree": 3, "disagree": 0}, "mean_difference": -0.0467, "mean_absolute_difference_as_percent_of_the_mean_size": 8.0, "mean_absolute_difference_in_changes_between_members_as_percent_of_their_mean_size": 35.3}, "rev-vdW-DF2 against r²SCAN+rVV10": {"on_each_member's_sign": {"agree": 3, "disagree": 0}, "on_each_pair's_order": {"agree": 3, "disagree": 0}, "mean_difference": 0.2, "mean_absolute_difference_as_percent_of_the_mean_size": 26.7, "mean_absolute_difference_in_changes_between_members_as_percent_of_their_mean_size": 31.4}, "ωB97M-V against r²SCAN+rVV10": {"on_each_member's_sign": {"agree": 3, "disagree": 0}, "on_each_pair's_order": {"agree": 2, "disagree": 1}, "mean_difference": 0.0633, "mean_absolute_difference_as_percent_of_the_mean_size": 8.4, "mean_absolute_difference_in_changes_between_members_as_percent_of_their_mean_size": 21.6}, "RPBE against r²SCAN+rVV10": {"on_each_member's_sign": {"agree": 0, "disagree": 2, "too_close_to_tell": 1}, "on_each_pair's_order": {"agree": 2, "disagree": 1}, "mean_difference": 1.04, "mean_absolute_difference_as_percent_of_the_mean_size": 138.7, "mean_absolute_difference_in_changes_between_members_as_percent_of_their_mean_size": 131.4}}}, {"quantity": "the adsorption energy, in eV", "methods_and_checks": ["A model of a step in thermal atomic layer etching. Materials and reagents are varied systematically, so this pair needn't be a known or workable etch. A star marks what is bound to the surface. Each gas is the one written molecule, though some would condense or form dimers, as those of Al and Ga do strongly. Plane-wave PAW DFT on slabs in the DFT code, with no zero-point terms. A learned potential proposed the structures, r²SCAN+rVV10 converged them, and any other method is a single point on those. This sort missed our check against the temperatures at which chlorosilanes begin to exchange Cl for F on fluoride powders, which tests only an order. Over 14 cases, the path's highest point over the free reagent in r²SCAN+rVV10 put 16 of 22 like pairs (73%) in the measured order, where the mark was 75% and chance gives 50%. No other reagent or sort of surface was tested. Si(CH₃)₄, which doesn't react, lay above SiCl₄ on 5 of the 5 fluorides that have both values, where the mark was 5 of 6. No single step's measured barrier was found. RPBE has no dispersion term, so can put a state that dispersion binds, as it does a large adsorbed molecule, far too high. The methods' agreement is therefore also counted without it. A search with twice the effort and another seed led DFT to a highest saddle or a product over 0.1 eV lower in 8 of 28 repeated cases (by up to 1.19 eV), and to another sort of outcome in 3. On bare oxides alone, it found a lower one in 4 of 7. "], "members": [{"member": "BBr₃", "note": "F* + BBr₃ → Br* + BFBr₂. The gas is bound as an adduct, by its B to the surface's F. Once the gas had left, the ligand moved to another atom. It's on the prepared surface, which can rebuild to a lower form.", "r²SCAN+rVV10": -1.8, "HSE06-D3(BJ)": -1.8, "rev-vdW-DF2": -1.51, "RPBE": -0.36, "ωB97M-V": -1.76}, {"member": "HBr", "note": "F* + HBr → Br* + HF. It's on the prepared surface, which can rebuild to a lower form. Its own record lists a doubt.", "r²SCAN+rVV10": -0.74, "HSE06-D3(BJ)": -0.67, "rev-vdW-DF2": -0.6, "RPBE": 0.01, "ωB97M-V": -0.66}, {"member": "SiBr(CH₃)₃", "note": "F* + SiBr(CH₃)₃ → Br* + SiF(CH₃)₃. Once the gas had left, the ligand moved to another atom. It's on the prepared surface, which can rebuild to a lower form. Its own record lists a doubt.", "r²SCAN+rVV10": -1.09, "HSE06-D3(BJ)": -1.04, "rev-vdW-DF2": -0.87, "RPBE": 0.2, "ωB97M-V": -1.05}, {"member": "SiBr₄", "note": "F* + SiBr₄ → Br* + SiFBr₃. The gas is bound as an adduct, by its Si to the surface's F. It's on the prepared surface, which can rebuild to a lower form. Its own record lists a doubt.", "r²SCAN+rVV10": -0.93, "HSE06-D3(BJ)": -0.95, "rev-vdW-DF2": -0.68, "RPBE": 0.63, "ωB97M-V": -0.86}, {"member": "TiBr₄", "note": "F* + TiBr₄ → Br* + TiFBr₃. The gas is bound as an adduct, by its Ti to the surface's F. It's on the prepared surface, which can rebuild to a lower form. Its own record lists a doubt.", "r²SCAN+rVV10": -1.57, "HSE06-D3(BJ)": -1.62, "rev-vdW-DF2": -1.22, "RPBE": 0.07, "ωB97M-V": -1.52}], "agreement": {"margin": 0.03, "all methods but RPBE": {"on_each_member's_sign": {"agree": 5, "disagree": 0}, "on_each_pair's_order": {"agree": 10, "disagree": 0}}, "all methods": {"on_each_member's_sign": {"agree": 1, "disagree": 3, "too_close_to_tell": 1}, "on_each_pair's_order": {"agree": 7, "disagree": 3}}, "HSE06-D3(BJ) against r²SCAN+rVV10": {"on_each_member's_sign": {"agree": 5, "disagree": 0}, "on_each_pair's_order": {"agree": 10, "disagree": 0}, "mean_difference": 0.01, "mean_absolute_difference_as_percent_of_the_mean_size": 3.1, "mean_absolute_difference_in_changes_between_members_as_percent_of_their_mean_size": 11.2}, "rev-vdW-DF2 against r²SCAN+rVV10": {"on_each_member's_sign": {"agree": 5, "disagree": 0}, "on_each_pair's_order": {"agree": 10, "disagree": 0}, "mean_difference": 0.25, "mean_absolute_difference_as_percent_of_the_mean_size": 20.4, "mean_absolute_difference_in_changes_between_members_as_percent_of_their_mean_size": 17.8}, "ωB97M-V against r²SCAN+rVV10": {"on_each_member's_sign": {"agree": 5, "disagree": 0}, "on_each_pair's_order": {"agree": 10, "disagree": 0}, "mean_difference": 0.056, "mean_absolute_difference_as_percent_of_the_mean_size": 4.6, "mean_absolute_difference_in_changes_between_members_as_percent_of_their_mean_size": 4.0}, "RPBE against r²SCAN+rVV10": {"on_each_member's_sign": {"agree": 1, "disagree": 3, "too_close_to_tell": 1}, "on_each_pair's_order": {"agree": 7, "disagree": 3}, "mean_difference": 1.34, "mean_absolute_difference_as_percent_of_the_mean_size": 109.0, "mean_absolute_difference_in_changes_between_members_as_percent_of_their_mean_size": 74.3}}}, {"quantity": "the reaction energy, in eV", "methods_and_checks": ["A model of a step in thermal atomic layer etching. Materials and reagents are varied systematically, so this pair needn't be a known or workable etch. A star marks what is bound to the surface. Each gas is the one written molecule, though some would condense or form dimers, as those of Al and Ga do strongly. Plane-wave PAW DFT on slabs in the DFT code, with no zero-point terms. A learned potential proposed the structures, r²SCAN+rVV10 converged them, and any other method is a single point on those. This sort missed our check against the temperatures at which chlorosilanes begin to exchange Cl for F on fluoride powders, which tests only an order. Over 14 cases, the path's highest point over the free reagent in r²SCAN+rVV10 put 16 of 22 like pairs (73%) in the measured order, where the mark was 75% and chance gives 50%. No other reagent or sort of surface was tested. Si(CH₃)₄, which doesn't react, lay above SiCl₄ on 5 of the 5 fluorides that have both values, where the mark was 5 of 6. No single step's measured barrier was found. RPBE has no dispersion term, so can put a state that dispersion binds, as it does a large adsorbed molecule, far too high. The methods' agreement is therefore also counted without it. A search with twice the effort and another seed led DFT to a highest saddle or a product over 0.1 eV lower in 8 of 28 repeated cases (by up to 1.19 eV), and to another sort of outcome in 3. On bare oxides alone, it found a lower one in 4 of 7. "], "members": [{"member": "BBr₃", "note": "F* + BBr₃ → Br* + BFBr₂. It's on the prepared surface, which can rebuild to a lower form. The surface after is in the lowest form that was found with the ligand on that atom, and not the path's own.", "r²SCAN+rVV10": -1.28, "rev-vdW-DF2": -1.23, "RPBE": -1.01, "HSE06-D3(BJ)": -1.39, "ωB97M-V": -1.29}, {"member": "HBr", "note": "F* + HBr → Br* + HF. It's on the prepared surface, which can rebuild to a lower form. Its own record lists a doubt.", "r²SCAN+rVV10": -0.59, "HSE06-D3(BJ)": -0.79, "rev-vdW-DF2": -0.59, "RPBE": -0.39, "ωB97M-V": -0.58}, {"member": "SiBr(CH₃)₃", "note": "F* + SiBr(CH₃)₃ → Br* + SiF(CH₃)₃. It's on the prepared surface, which can rebuild to a lower form. The surface after is in the lowest form that was found with the ligand on that atom, and not the path's own. Its own record lists a doubt.", "r²SCAN+rVV10": -1.01, "rev-vdW-DF2": -0.98, "RPBE": -0.75, "HSE06-D3(BJ)": -1.09, "ωB97M-V": -0.99}, {"member": "SiBr₄", "note": "F* + SiBr₄ → Br* + SiFBr₃. It's on the prepared surface, which can rebuild to a lower form. The surface after is in the lowest form that was found with the ligand on that atom, and not the path's own. Its own record lists a doubt.", "r²SCAN+rVV10": -1.14, "rev-vdW-DF2": -1.07, "RPBE": -0.85, "HSE06-D3(BJ)": -1.19, "ωB97M-V": -1.12}, {"member": "TiBr₄", "note": "F* + TiBr₄ → Br* + TiFBr₃. It's on the prepared surface, which can rebuild to a lower form. Its own record lists a doubt.", "r²SCAN+rVV10": -0.77, "HSE06-D3(BJ)": -0.87, "rev-vdW-DF2": -0.76, "RPBE": -0.6, "ωB97M-V": -0.8}], "agreement": {"margin": 0.03, "all methods but RPBE": {"on_each_member's_sign": {"agree": 5, "disagree": 0}, "on_each_pair's_order": {"agree": 10, "disagree": 0}}, "all methods": {"on_each_member's_sign": {"agree": 5, "disagree": 0}, "on_each_pair's_order": {"agree": 10, "disagree": 0}}, "rev-vdW-DF2 against r²SCAN+rVV10": {"on_each_member's_sign": {"agree": 5, "disagree": 0}, "on_each_pair's_order": {"agree": 10, "disagree": 0}, "mean_difference": 0.032, "mean_absolute_difference_as_percent_of_the_mean_size": 3.3, "mean_absolute_difference_in_changes_between_members_as_percent_of_their_mean_size": 10.3}, "HSE06-D3(BJ) against r²SCAN+rVV10": {"on_each_member's_sign": {"agree": 5, "disagree": 0}, "on_each_pair's_order": {"agree": 10, "disagree": 0}, "mean_difference": -0.108, "mean_absolute_difference_as_percent_of_the_mean_size": 11.3, "mean_absolute_difference_in_changes_between_members_as_percent_of_their_mean_size": 18.9}, "ωB97M-V against r²SCAN+rVV10": {"on_each_member's_sign": {"agree": 5, "disagree": 0}, "on_each_pair's_order": {"agree": 10, "disagree": 0}, "mean_difference": 0.002, "mean_absolute_difference_as_percent_of_the_mean_size": 1.9, "mean_absolute_difference_in_changes_between_members_as_percent_of_their_mean_size": 7.4}, "RPBE against r²SCAN+rVV10": {"on_each_member's_sign": {"agree": 5, "disagree": 0}, "on_each_pair's_order": {"agree": 10, "disagree": 0}, "mean_difference": 0.238, "mean_absolute_difference_as_percent_of_the_mean_size": 24.8, "mean_absolute_difference_in_changes_between_members_as_percent_of_their_mean_size": 17.7}}}]}